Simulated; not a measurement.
{"formula": "HfCoSi", "space_group": "Pnma", "property": "Bader charges", "method": {"name": "r²SCAN, with Bader's analysis of the density", "program": "our DFT code", "known_error": "In our tests on over 100 crystals, our DFT code's and VASP's mean charges of an element differed by 0.01 e in the median, and by about 0.3 e at most, in perchlorates, where our DFT code's match a calculation with all the electrons."}, "notes": ["A Bader charge is not an oxidation state: in a salt it's usually smaller, and in an alloy it also counts how the atoms share the space.", "Our own script averages the atoms' charges, and gives any maximum of the density on a bond between two like atoms of a non-metal or metalloid to those atoms.", "Electrons between the atoms, as in an electride, count as an atom's unless the density has a maximum there.", "The values leave out spin–orbit coupling.", "The remaining notes are on the crystal's structure and ground state.", "r²SCAN can give a metal moments that are too large, or that the real one lacks, and can choose the wrong order."], "values": {"mean_charges_e": {"Hf": 1.61, "Co": -0.75, "Si": -0.86}, "mean_basin_volumes_Å3": {"Hf": 13.2, "Co": 13.7, "Si": 16.2}}, "structure": {"cell": {"a": 6.351, "b": 3.86, "c": 7.017}, "sites": [["Hf", "4c", 0.0041, 0.25, 0.1941], ["Co", "4c", 0.1508, 0.25, 0.5649], ["Si", "4c", 0.2834, 0.25, 0.8924]], "relaxed_in": "r²SCAN", "starting_structure": "a calculated one from the Materials Project"}, "ground_state": {"method": "r²SCAN", "program": "our DFT code", "energy_above_hull_meV_per_atom": 0, "magnetic_order": "ferromagnetic"}, "run_times": {"this_property": ["Our DFT code, r²SCAN single point with Bader charges (12 atoms, 512 k-points, spin-polarised): 58 s on 16 vCPUs (AMD EPYC)."]}}